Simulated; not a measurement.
{"formula": "Sr2Cu3P4", "space_group": "Ibam", "property": "optical response and colour of a metal", "method": {"name": "r²SCAN", "program": "dft", "known_error": "In our tests on 21 metals, its reflectance near 633 nm missed the measured one by 4 percentage points in the median, but by 19 to 28 in copper, TiN and AuAl₂, and in an earlier test by 38 in VN."}, "notes": ["The spectrum is that of independent particles, without local fields or spin–orbit coupling. The free electrons' damping isn't calculated, but taken as 0.1 eV. The transitions between bands are smeared by 0.1 eV, and their lifetimes, which would smooth peaks and dips, are left out.", "A reflectance is a flat surface's at normal incidence, and the colour is that of its mirror reflection in daylight. They and ε are means over polarisations. The film is free-standing and has that mean ε, and the sunlight is AM1.5G. The sphere is far smaller than the wavelength, and a value for a range is a mean over photon energy.", "r²SCAN puts the filled d bands of Cu too high, so any transitions from them begin too low, in a true metal by some tenths of an eV.", "The lowest plasmon is taken as the first energy at which ε₁ rises through zero with an ε₂ under 2, or under 5 if that zero is sharp. The strongest peak of energy loss can lie far higher."], "structure": {"cell": {"a": 9.312, "b": 11.857, "c": 5.962}, "sites": [["Sr", "8j", 0.2086, 0.388, 0], ["Cu", "4a", 0, 0, 0.25], ["Cu", "8g", 0, 0.2263, 0.25], ["P", "8j", 0.1293, 0.6501, 0], ["P", "8j", 0.1346, 0.1204, 0]], "relaxed_in": "r²SCAN", "starting_structure": "a guess, made by putting other elements into another crystal's structure, and relaxing or resizing it with learned potentials"}, "values": {"unscreened_plasma_energy_of_free_electrons_eV": 3.28, "least_unscreened_plasma_energy_over_polarisations_eV": 2.78, "polarisation_of_plasmon_and_onset": "along a", "lowest_plasmon_eV": 0.92, "interband_onset_eV": null, "width_of_clear_window_above_plasmon_eV": 0.0, "reflectance_percent": {"450 nm": 41, "550 nm": 37, "633 nm": 35, "650 nm": 34}, "permittivity_at_633_nm": {"ε1": 11, "ε2": 8.5}, "interband_ε2": {"0.5 eV": 7.0, "0.75 eV": 3.1, "1 eV": 2.7, "1.25 eV": 3.3, "1.5 eV": 5.1, "2 eV": 8.5, "3 eV": 9.9, "5 eV": 8.7}, "colour_CIELAB": {"L*": 67, "a*": -1, "b*": -5, "C*": 5}, "sunlight_absorbed_by_an_opaque_piece_percent": 63, "daylight_through_a_10_nm_film_percent": 37, "width_of_hyperbolic_range_eV": 0.0, "absorption_of_a_small_sphere_in_water_um2_per_um3": {"400 to 700 nm": 9.5, "700 to 1350 nm": 6.3}, "mean_interband_ε2_from_800_to_2500_nm": 3.7}, "ground_state": {"method": "r²SCAN", "program": "dft", "energy_above_hull_meV_per_atom": 0, "magnetic_order": "none"}, "notes_on_the_results": {"notes": ["The free electrons' plasma energy is 3.28 eV (3.6 along a, 2.8 along b and 3.3 along c). The plasmon is given for light polarised along a, where the crystal conducts best. With the transitions between bands, the lowest plasmon lies at 0.92 eV, where that polarisation's ε₁ rises through zero and ε₂, with the free electrons' part, is 3.9. With such a loss a zero counts only if its width is under a fifth of its energy, and this one's width is 0.18 eV, which depends on the assumed damping. By axis, the lowest plasmons are: 0.92 eV along a, none under 8 eV (a zero at 0.91 eV is too damped) along b and none under 8 eV (a zero at 1.04 eV is too damped) along c.", "Up to 8 eV, the mean ε₂ of the transitions between bands has a local peak of 14 at 2.6 eV. For light polarised along a, the ε₂ of the transitions between bands is already over 1 at 0.3 eV, the lowest energy that is looked at, so no onset is given. It is over 1 at the plasmon, so no clear window, in which it would stay under 1, opens there.", "At 633 nm, by axis, ε is 14 + 15i along a, 9.1 + 4.8i along b and 10 + 5.4i along c. Depending on the polarisation, it reflects 44% along a, 29% along b and 31% along c, a contrast of 16 points by the unrounded values.", "Between 0.5 and 5 eV, a small sphere of it in water absorbs with its most prominent peak at 0.87 eV, where its cross-section for each volume is 19 μm² per μm³ and ε is −2.4 + 4.4i for the polarisation that absorbs most. By 5 eV that cross-section has risen further, to 51. The sphere's plasmon needs ε₁ near −3.5 and a small ε₂.", "From 3.81 eV to 4.65 eV, ε₁ is negative for one polarisation and positive for another, and that is the widest of several such stretches. But to count as hyperbolic it has to be larger in size than ε₂ in both, and no such range is 0.05 eV wide. Within that stretch it comes nearest at 4.16 eV, where ε is −2.1 + 9.1i along a, 4.0 + 9.2i along b and 3.5 + 9.9i along c."]}, "run_times": {"this_property": ["r²SCAN single point with independent-particle optics (18 atoms, 192 k-points, 96-point k-mesh for the optics, 214 bands, k·p interpolation between the k-points): 60 s on 16 vCPUs (AMD EPYC)."]}}